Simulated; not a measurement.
{"material": "Pd₃P on Ge(001)", "family": "metallic compounds on silicon and germanium", "design": {"semiconductor": "Ge", "face": "(001)", "contact": "Pd3P"}, "name": "Pd₃P on Ge(001)", "semiconductor": "Ge", "semiconductor_face": "(001)", "contact": "Pd3P", "contact_structure": "relaxed from COD 1539070", "contact_space_group": "Pnma", "spin": "none, so any magnetic order is left out", "terminating_element": null, "segregated_element": null, "method": "Periodic cells of alternating semiconductor and contact, each with two interfaces and its own orientation of the contact, which takes the strain. The learned potential PET-MAD chose each cell's endings and arrangement. Our DFT code then relaxed all but the semiconductor's middle in r²SCAN (PAW, 480 eV). A barrier joins r²SCAN's Fermi level to the bulk's HSE06 band edges through the electrostatic potential in that middle, with spin–orbit coupling in the valence edge. It and the interface energy are means of the cell's two interfaces. The interface energy is against the bulk semiconductor and the strained contact, whose strain energy is the learned potential's, at the chemical potentials given, which are in the middle of any range that is left free, and against the pure element for any added atoms. That with no reservoir has each cell at the potentials that favour it least, of those that the two crystals allow. A relaxation has settled once its forces are under 0.12 eV/Å and the next step promises under 0.03 eV, or once they are under 0.35 eV/Å and two steps have gained under 0.03 eV.", "check_against_measurements": {"summary": "This method failed its comparison with measurements on such contacts. Against published barriers of 12 compound contacts on Si and Ge, half of them sputtered nitrides and most with one reading, it was 0.30 eV off (root mean square). The difference between two contacts was 0.36 eV off, which is worse than the 0.26 eV of predicting none, and had the right sign in only 7 of 18 pairs that differ by 0.2 eV or more. Three of the nitrides, including the worst miss, had an amorphous layer at the interface, which the calculation lacks, but it fails without them too. SiGe and interface energies are unchecked. So these values are this method's, and aren't known to be a real contact's.", "properties": {}}, "known_limit": "In the comparison with measurements, six of the seven contacts on Ge whose electron barriers were calculated under 0.35 eV measure 0.49 to 0.60 eV. So a low calculated electron barrier on Ge, or a high one for holes, is probably not a real contact's.", "notes": ["every interface is clean and at 0 K; the search lets the outer 3 to 4 Å of each crystal mix, which for a reactive metal can take up most or all of the contact, as that may be only 11 Å thick", "the search is short and can miss the lowest arrangement, and the barriers have no image lowering or band bending", "the k-mesh is shifted to leave out the zone's centre, so states at a band's very edge aren't sampled; a negative barrier means that the Fermi level lies in the band, and its size is rough", "VASP supplied the band edges' small steps from the k-mesh to the true extrema, and the spin–orbit shift"], "caution": "Some of these results are doubtful; see the notes after them.", "electron_barrier_eV": 0.65, "hole_barrier_eV": -0.0, "hse06_band_gap_eV": 0.65, "interface_energy_J_per_m2": 0.42, "interface_energy_with_no_reservoir_J_per_m2": 0.81, "values_are": "means over the cells", "cells_without_a_result": 0, "barrier_standard_error_eV": 0.1, "barrier_standard_error_is": "from the 0.14 eV by which such a contact's cells usually scatter", "chemical_potentials_against_the_elements_eV": {"Ge": 0.0, "Pd": -0.35, "P": -1.04}, "cells": [{"contact_face": "(111)", "contact_strains_percent": [2.4, -6.4], "area_angstrom2": 64.4, "formula": "Ge61P12Pd44", "electron_barrier_eV": 0.58, "hole_barrier_eV": 0.07, "interface_energy_J_per_m2": 0.52, "rough_electron_barriers_at_the_semiconductors_upper_and_lower_faces_from_the_field_in_its_middle_eV": [0.42, 0.74], "depth_of_the_deepest_atom_whose_bonding_differs_from_the_bulks_angstrom": 4.3, "k_mesh": [4, 4, 1], "largest_force_eV_per_angstrom": 0.117, "relaxation_settled": true, "thickest_mixed_layer_angstrom": 2.6, "contact_atoms": 56, "contact_atoms_over_3.6_angstrom_from_the_semiconductors": 28, "structure_from_the_learned_potential": {"lattice_angstrom": [[-8.027, 0.0, 0.0], [-4.013, -8.027, 0.0], [-1.591, -1.579, 34.019]], "species": ["Pd", "P", "Pd", "P", "Pd", "P", "Pd", "Pd", "P", "Pd", "Pd", "Pd", "Ge", "Pd", "Pd", "Pd", "Ge", "Ge", "Pd", "Ge", "Pd", "Ge", "Ge", "Ge", "Ge", "Ge", "Ge", "Ge", "Ge", "Ge", "Ge", "Ge", "Ge", "Ge", "Ge", "Ge", "Ge", "Ge", "Ge", "Ge", "Ge", "Ge", "Ge", "Ge", "Ge", "Ge", "Ge", "Ge", "Ge", "Ge", "Ge", "Ge", "Ge", "Ge", "Ge", "Ge", "Ge", "Ge", "Ge", "Ge", "Ge", "Ge", "Ge", "Ge", "Ge", "Ge", "Ge", "Ge", "Ge", "Ge", "Pd", "Ge", "Ge", "Ge", "Ge", "Ge", "Pd", "Ge", "Ge", "Pd", "Ge", "Pd", "Pd", "Pd", "Pd", "Pd", "Pd", "P", "Pd", "P", "Pd", "Pd", "P", "P", "Pd", "Pd", "Pd", "Pd", "Pd", "Pd", "Pd", "Pd", "P", "Pd", "P", "Pd", "Pd", "P", "Pd", "P", "Pd", "Pd", "Pd", "Pd", "Pd", "Pd", "Pd"], "cartesian_positions_angstrom": [[-8.092, -1.913, -14.066], [-8.813, -4.293, -13.934], [-5.567, -0.22, -13.709], [-4.451, -4.011, -13.566], [-10.764, -5.636, -13.309], [-11.788, -7.827, -13.051], [-5.559, -6.446, -12.926], [-6.673, -3.953, -12.941], [-7.493, -7.837, -12.774], [-3.72, -2.052, -12.393], [-8.22, -5.976, -11.716], [-9.347, -3.435, -11.778], [-7.238, -2.12, -11.444], [-1.328, -0.602, -11.329], [-4.417, -4.498, -11.203], [-10.41, -7.763, -11.089], [-10.282, -5.438, -10.362], [-6.23, -5.944, -10.244], [-5.328, -2.134, -9.94], [-2.812, -2.164, -9.951], [-8.25, -2.235, -9.192], [-5.994, -7.973, -8.733], [-6.021, -0.129, -8.666], [-6.011, -4.012, -8.588], [-2.048, -4.04, -8.378], [-4.012, -8.041, -7.212], [-3.992, 0.001, -7.227], [-7.984, -4.0, -7.081], [-4.081, -4.029, -7.026], [-4.015, -6.066, -5.683], [-8.022, -6.059, -5.704], [-8.026, -1.976, -5.687], [-4.013, -1.97, -5.695], [-6.02, -2.007, -4.257], [-2.007, -2.007, -4.257], [-6.02, -6.02, -4.257], [-10.033, -6.02, -4.257], [-6.02, 0.0, -2.838], [-2.007, 0.0, -2.838], [-6.02, -4.013, -2.838], [-10.033, -4.013, -2.838], [-4.013, -4.013, -1.419], [-8.027, -4.013, -1.419], [0.0, 0.0, -1.419], [-4.013, 0.0, -1.419], [-4.013, -2.007, 0.0], [-8.027, -2.007, 0.0], [-4.013, -6.02, 0.0], [-8.027, -6.02, 0.0], [-10.033, -6.02, 1.419], [-6.02, -6.02, 1.419], [-6.02, -2.007, 1.419], [-2.007, -2.007, 1.419], [-10.033, -4.013, 2.838], [-6.02, -4.013, 2.838], [-6.02, 0.0, 2.838], [-2.007, 0.0, 2.838], [-8.027, -8.027, 4.257], [-4.013, -8.027, 4.257], [-4.013, -4.013, 4.257], [-8.027, -4.013, 4.257], [-8.063, -6.022, 5.627], [-4.024, -6.02, 5.667], [-3.982, -2.01, 5.734], [-8.052, -1.996, 5.735], [-6.064, -6.035, 7.041], [-10.047, -6.049, 7.078], [-6.013, -1.964, 7.136], [-2.004, -2.001, 7.274], [-6.119, -3.999, 8.544], [-8.033, -5.681, 8.714], [-5.812, 0.016, 8.643], [-2.064, 0.099, 8.673], [-10.019, -4.065, 8.705], [-3.89, -7.312, 9.806], [-4.13, -4.652, 9.861], [-4.627, -0.897, 10.721], [-6.987, -2.996, 10.769], [-7.766, -6.618, 10.914], [-9.016, -4.392, 11.102], [-2.617, -2.497, 11.21], [-1.864, -0.103, 11.293], [-7.226, -0.661, 11.81], [-3.802, -5.953, 11.991], [-4.811, -3.404, 12.058], [-9.256, -6.852, 12.824], [-6.616, -5.526, 12.842], [-5.315, -1.296, 13.048], [-7.532, -2.927, 13.29], [-1.02, -1.173, 13.319], [-2.294, -3.404, 13.603], [-3.264, -0.656, 13.81], [-8.574, -4.953, 14.009], [-4.368, -4.9, 14.007], [-4.981, -7.152, 14.403], [-6.596, -0.531, 14.808], [-4.991, -2.841, 14.867], [-10.505, -5.743, 15.175], [-7.854, -6.568, 15.584], [-1.161, -1.501, 15.759], [-7.696, -3.848, 15.89], [-5.284, -5.184, 16.272], [-5.927, -7.523, 16.594], [-2.836, -3.502, 16.771], [-9.725, -7.494, 16.737], [-3.94, -0.924, 16.833], [-6.673, -1.664, 17.392], [-4.994, -3.192, 17.456], [-3.81, -7.157, 17.561], [-8.766, -3.101, 17.745], [-9.355, -5.46, 17.967], [-6.858, -6.772, 18.562], [-1.46, -1.125, 18.583], [-6.828, -4.037, 18.76], [-4.23, -4.905, 19.102], [-9.521, -7.814, 19.306], [-4.061, -2.154, 19.342]]}, "structure_relaxed_in_r2scan": {"lattice_angstrom": [[-8.027, 0.0, 0.0], [-4.013, -8.027, 0.0], [-1.633, -1.43, 34.04]], "species": ["Pd", "P", "Pd", "P", "Pd", "P", "Pd", "Pd", "P", "Pd", "Pd", "Pd", "Ge", "Pd", "Pd", "Pd", "Ge", "Ge", "Pd", "Ge", "Pd", "Ge", "Ge", "Ge", "Ge", "Ge", "Ge", "Ge", "Ge", "Ge", "Ge", "Ge", "Ge", "Ge", "Ge", "Ge", "Ge", "Ge", "Ge", "Ge", "Ge", "Ge", "Ge", "Ge", "Ge", "Ge", "Ge", "Ge", "Ge", "Ge", "Ge", "Ge", "Ge", "Ge", "Ge", "Ge", "Ge", "Ge", "Ge", "Ge", "Ge", "Ge", "Ge", "Ge", "Ge", "Ge", "Ge", "Ge", "Ge", "Ge", "Pd", "Ge", "Ge", "Ge", "Ge", "Ge", "Pd", "Ge", "Ge", "Pd", "Ge", "Pd", "Pd", "Pd", "Pd", "Pd", "Pd", "P", "Pd", "P", "Pd", "Pd", "P", "P", "Pd", "Pd", "Pd", "Pd", "Pd", "Pd", "Pd", "Pd", "P", "Pd", "P", "Pd", "Pd", "P", "Pd", "P", "Pd", "Pd", "Pd", "Pd", "Pd", "Pd", "Pd"], "cartesian_positions_angstrom": [[-7.93, -2.166, -14.16], [-8.639, -4.576, -13.887], [-5.626, -0.748, -13.217], [-4.264, -4.13, -13.523], [-10.707, -5.87, -13.492], [-11.86, -7.982, -13.194], [-5.586, -6.636, -12.64], [-6.488, -4.108, -12.957], [-7.509, -8.011, -12.801], [-3.415, -2.224, -12.394], [-8.142, -6.156, -11.66], [-9.149, -3.598, -11.798], [-7.119, -2.157, -11.551], [-1.206, -0.836, -11.218], [-4.108, -4.665, -11.213], [-10.86, -7.449, -11.031], [-9.944, -5.447, -10.154], [-6.121, -5.908, -10.186], [-5.169, -2.084, -10.129], [-2.692, -2.228, -9.859], [-7.829, -2.273, -9.191], [-5.99, -7.958, -8.736], [-6.079, -0.169, -8.758], [-5.941, -3.925, -8.651], [-1.972, -3.977, -8.255], [-4.014, -8.036, -7.208], [-4.036, 0.009, -7.279], [-7.887, -3.981, -7.025], [-4.079, -4.03, -7.013], [-4.025, -6.064, -5.674], [-8.02, -6.075, -5.71], [-8.023, -1.956, -5.661], [-4.02, -1.951, -5.71], [-6.02, -2.007, -4.257], [-2.007, -2.007, -4.257], [-6.02, -6.02, -4.257], [-10.033, -6.02, -4.257], [-6.02, 0.0, -2.838], [-2.007, 0.0, -2.838], [-6.02, -4.013, -2.838], [-10.033, -4.013, -2.838], [-4.013, -4.013, -1.419], [-8.027, -4.013, -1.419], [0.0, 0.0, -1.419], [-4.013, 0.0, -1.419], [-4.013, -2.007, 0.0], [-8.027, -2.007, 0.0], [-4.013, -6.02, 0.0], [-8.027, -6.02, 0.0], [-10.033, -6.02, 1.419], [-6.02, -6.02, 1.419], [-6.02, -2.007, 1.419], [-2.007, -2.007, 1.419], [-10.033, -4.013, 2.838], [-6.02, -4.013, 2.838], [-6.02, 0.0, 2.838], [-2.007, 0.0, 2.838], [-8.027, -8.027, 4.257], [-4.013, -8.027, 4.257], [-4.013, -4.013, 4.257], [-8.027, -4.013, 4.257], [-8.087, -6.022, 5.603], [-4.021, -6.014, 5.704], [-3.961, -2.006, 5.71], [-8.041, -1.995, 5.722], [-6.12, -6.006, 7.041], [-10.015, -6.02, 7.132], [-5.987, -1.941, 7.095], [-1.995, -2.0, 7.258], [-6.042, -3.923, 8.529], [-8.014, -5.478, 8.716], [-5.777, 0.008, 8.63], [-1.95, 0.113, 8.608], [-10.035, -3.988, 8.767], [-3.853, -7.253, 9.755], [-4.116, -4.627, 9.898], [-4.62, -0.884, 10.684], [-7.018, -3.086, 10.729], [-7.791, -6.635, 10.794], [-9.07, -4.416, 11.176], [-2.619, -2.454, 11.268], [-1.852, -0.065, 11.189], [-7.191, -0.683, 11.708], [-3.919, -6.006, 12.023], [-4.835, -3.416, 12.056], [-9.252, -6.871, 12.782], [-6.703, -5.474, 12.729], [-5.285, -1.287, 12.991], [-7.647, -2.906, 13.243], [-0.896, -0.951, 13.29], [-2.384, -3.474, 13.647], [-3.198, -0.705, 13.737], [-8.639, -4.961, 13.963], [-4.379, -4.835, 14.027], [-5.132, -6.99, 14.488], [-6.726, -0.511, 14.633], [-4.997, -2.753, 14.838], [-10.534, -5.785, 15.181], [-7.853, -6.63, 15.547], [-1.221, -1.489, 15.652], [-7.74, -3.89, 15.81], [-5.24, -5.049, 16.395], [-5.946, -7.528, 16.68], [-2.746, -3.551, 16.794], [-9.769, -7.595, 16.598], [-3.944, -0.941, 16.928], [-6.663, -1.752, 17.222], [-4.858, -3.105, 17.652], [-3.779, -7.134, 17.518], [-8.677, -3.263, 17.742], [-9.287, -5.673, 17.979], [-6.784, -6.881, 18.77], [-1.302, -1.208, 18.459], [-6.725, -4.07, 18.791], [-4.077, -4.889, 19.153], [-9.742, -8.089, 19.36], [-3.822, -2.085, 19.478]]}}, {"contact_face": "(011)", "contact_strains_percent": [-5.7, -6.5], "area_angstrom2": 96.6, "formula": "Ge102P24Pd87", "electron_barrier_eV": 0.73, "hole_barrier_eV": -0.07, "interface_energy_J_per_m2": 0.32, "k_mesh": [6, 2, 1], "largest_force_eV_per_angstrom": 0.067, "relaxation_settled": true, "thickest_mixed_layer_angstrom": 3.2, "contact_atoms": 111, "contact_atoms_over_3.6_angstrom_from_the_semiconductors": 68, "structure_from_the_learned_potential": {"lattice_angstrom": [[4.013, 4.013, 0.0], [-12.04, 12.04, 0.0], [4.828, -5.737, 40.679]], "species": ["Pd", "Pd", "Pd", "Pd", "P", "P", "P", "Pd", "P", "Pd", "Pd", "Pd", "Pd", "Pd", "Pd", "Ge", "Pd", "Pd", "Pd", "Pd", "Pd", "Pd", "Ge", "Ge", "Pd", "Ge", "Ge", "Ge", "Ge", "Pd", "Ge", "Pd", "Ge", "Pd", "Ge", "Ge", "Ge", "Ge", "Ge", "Ge", "Ge", "Ge", "Ge", "Ge", "Ge", "Ge", "Ge", "Ge", "Ge", "Ge", "Ge", "Ge", "Ge", "Ge", "Ge", "Ge", "Ge", "Ge", "Ge", "Ge", "Ge", "Ge", "Ge", "Ge", "Ge", "Ge", "Ge", "Ge", "Ge", "Ge", "Ge", "Ge", "Ge", "Ge", "Ge", "Ge", "Ge", "Ge", "Ge", "Ge", "Ge", "Ge", "Ge", "Ge", "Ge", "Ge", "Ge", "Ge", "Ge", "Ge", "Ge", "Ge", "Ge", "Ge", "Ge", "Ge", "Ge", "Ge", "Ge", "Ge", "Ge", "Ge", "Ge", "Ge", "Ge", "Ge", "Ge", "Ge", "Ge", "Ge", "Ge", "Ge", "Ge", "Ge", "Ge", "Ge", "Ge", "Ge", "Pd", "Ge", "Pd", "Pd", "Pd", "Pd", "Ge", "Ge", "Ge", "Pd", "Ge", "Ge", "Pd", "Pd", "Ge", "Pd", "Ge", "Pd", "Pd", "Ge", "Pd", "Pd", "Pd", "Pd", "P", "Pd", "P", "P", "P", "Pd", "Pd", "Pd", "Pd", "Pd", "Pd", "P", "P", "P", "P", "Pd", "Pd", "Pd", "Pd", "Pd", "Pd", "Pd", "Pd", "Pd", "Pd", "Pd", "Pd", "Pd", "Pd", "Pd", "Pd", "P", "P", "P", "P", "Pd", "Pd", "Pd", "Pd", "Pd", "Pd", "Pd", "Pd", "P", "P", "P", "P", "Pd", "Pd", "Pd", "Pd", "Pd", "Pd", "Pd", "Pd", "Pd", "Pd", "Pd", "Pd", "Pd", "Pd", "Pd", "Pd", "P", "P", "P", "P", "Pd", "Pd", "Pd", "Pd"], "cartesian_positions_angstrom": [[-1.353, 5.514, -15.378], [-7.229, 11.78, -15.01], [0.911, 1.835, -14.991], [-4.951, 7.974, -15.113], [-2.669, 7.281, -14.869], [-8.882, 13.449, -14.708], [-0.862, 3.325, -14.727], [-2.642, 9.598, -14.789], [-6.509, 9.618, -14.538], [-8.84, 9.391, -14.518], [-3.102, 3.12, -14.54], [3.244, 3.638, -14.183], [-9.937, 11.686, -13.556], [0.714, 4.419, -13.523], [-4.681, 10.647, -13.285], [-5.885, 6.99, -12.914], [-7.623, 13.46, -12.672], [-4.687, 4.8, -12.929], [-3.437, 7.651, -12.694], [-1.904, 4.998, -12.678], [-1.379, 1.945, -12.263], [-7.295, 10.39, -12.278], [0.072, 6.583, -12.212], [-5.313, 12.797, -12.153], [1.622, 2.088, -12.009], [-7.898, 15.998, -11.88], [-9.004, 11.866, -11.229], [-0.11, 3.77, -11.225], [-3.958, 9.446, -11.137], [-7.258, 7.857, -11.072], [-3.512, 5.932, -10.956], [-6.817, 14.344, -10.165], [-6.086, 10.039, -10.05], [-1.173, 5.839, -10.068], [1.567, 6.07, -9.934], [-5.767, 5.94, -9.805], [-9.393, 14.13, -9.748], [-6.119, 12.268, -8.765], [-1.884, 7.768, -8.606], [-10.056, 12.02, -8.508], [-2.017, 4.093, -8.534], [2.032, 4.111, -8.475], [-6.065, 8.041, -8.495], [-4.132, 12.049, -7.176], [-7.999, 11.979, -7.149], [-3.944, 8.023, -7.171], [-0.007, 3.987, -7.105], [-0.001, 0.07, -7.044], [-4.0, 4.046, -7.068], [-8.027, 10.009, -5.69], [-8.032, 14.024, -5.714], [-4.018, 6.056, -5.676], [-4.016, 10.04, -5.723], [0.006, 2.04, -5.63], [0.01, 6.018, -5.688], [-2.007, 10.033, -4.257], [-6.02, 10.033, -4.257], [2.007, 6.02, -4.257], [-2.007, 6.02, -4.257], [-6.02, 14.047, -4.257], [2.007, 2.007, -4.257], [-6.02, 8.027, -2.838], [-6.02, 12.04, -2.838], [-2.007, 4.013, -2.838], [-2.007, 8.027, -2.838], [-10.033, 12.04, -2.838], [2.007, 4.013, -2.838], [0.0, 8.027, -1.419], [-4.013, 8.027, -1.419], [4.013, 4.013, -1.419], [0.0, 4.013, -1.419], [-4.013, 12.04, -1.419], [-8.027, 12.04, -1.419], [-4.013, 6.02, 0.0], [-4.013, 10.033, 0.0], [0.0, 2.007, 0.0], [0.0, 6.02, 0.0], [-8.027, 10.033, 0.0], [-8.027, 14.047, 0.0], [2.007, 6.02, 1.419], [-2.007, 6.02, 1.419], [-6.02, 14.047, 1.419], [2.007, 2.007, 1.419], [-2.007, 10.033, 1.419], [-6.02, 10.033, 1.419], [-2.007, 4.013, 2.838], [-2.007, 8.027, 2.838], [-10.033, 12.04, 2.838], [2.007, 4.013, 2.838], [-6.02, 8.027, 2.838], [-6.02, 12.04, 2.838], [4.013, 4.013, 4.257], [0.0, 4.013, 4.257], [-4.013, 12.04, 4.257], [-8.027, 12.04, 4.257], [0.0, 8.027, 4.257], [-4.013, 8.027, 4.257], [-0.014, 1.993, 5.68], [-0.067, 6.022, 5.654], [-8.036, 10.04, 5.692], [-7.976, 14.048, 5.69], [-3.985, 6.03, 5.691], [-4.052, 10.016, 5.726], [1.924, 5.945, 7.03], [2.038, 2.018, 7.067], [-5.994, 6.044, 7.089], [-2.0, 5.954, 7.179], [-6.086, 10.01, 7.182], [-5.992, 13.991, 7.182], [-10.023, 12.076, 8.496], [-1.794, 8.058, 8.471], [-1.802, 3.836, 8.543], [-6.324, 7.973, 8.613], [1.838, 3.995, 8.56], [-5.9, 11.979, 8.678], [-0.056, 0.725, 9.665], [-3.802, 4.079, 9.952], [-8.062, 12.255, 9.969], [-0.011, 3.303, 10.152], [-3.203, 8.88, 10.306], [-4.076, 11.476, 10.335], [-5.528, 8.672, 10.806], [1.381, 5.832, 10.782], [-3.453, 6.436, 11.066], [-7.684, 10.059, 11.151], [-1.055, 5.493, 11.404], [1.951, 3.26, 11.744], [-7.908, 13.953, 11.822], [-5.718, 12.798, 11.946], [-5.961, 6.599, 11.958], [-1.202, 8.254, 12.028], [-0.151, 0.789, 12.076], [-1.266, 2.989, 12.57], [-5.884, 10.538, 12.771], [-9.813, 12.689, 12.831], [-7.552, 8.068, 13.234], [0.376, 6.441, 13.324], [-2.939, 7.129, 13.39], [-8.658, 10.662, 13.731], [-2.111, 4.88, 14.001], [0.852, 2.553, 14.003], [-4.953, 8.206, 14.129], [-7.037, 14.371, 14.159], [-2.321, 9.569, 14.298], [1.071, 4.799, 14.74], [-4.495, 10.494, 14.686], [-0.374, 8.218, 14.578], [3.246, 3.911, 14.746], [-6.004, 12.37, 14.904], [-10.143, 12.229, 15.437], [-3.855, 6.209, 15.73], [-6.54, 9.727, 15.733], [-0.512, 3.816, 16.078], [-5.784, 7.562, 16.322], [0.11, 1.548, 16.196], [-1.783, 5.684, 16.631], [-7.955, 11.594, 15.989], [-1.447, 7.904, 16.599], [-7.803, 13.804, 16.429], [-4.002, 11.41, 16.783], [1.954, 5.373, 16.822], [-2.954, 3.897, 17.548], [-9.157, 10.053, 17.18], [-4.03, 8.732, 17.271], [1.816, 2.667, 17.285], [-5.546, 6.221, 18.181], [-11.644, 12.166, 18.017], [-0.339, 5.424, 18.425], [-6.583, 11.498, 17.962], [-0.521, 2.724, 18.9], [-6.513, 8.826, 18.728], [-2.89, 6.434, 18.755], [-9.062, 12.324, 18.806], [1.29, 6.618, 19.437], [-4.793, 12.597, 18.934], [-2.749, 8.647, 19.262], [-8.825, 14.555, 19.116], [1.971, 4.412, 19.769], [-4.174, 10.492, 19.669], [-0.612, 8.014, 19.856], [-6.711, 13.848, 19.686], [-4.477, 7.846, 20.568], [1.509, 1.795, 20.582], [-1.995, 4.421, 20.673], [-8.114, 10.241, 20.46], [-3.873, 5.738, 21.218], [-9.974, 11.607, 20.986], [0.186, 3.709, 21.057], [-5.932, 9.672, 20.956], [0.323, 5.922, 21.604], [-5.796, 11.83, 21.572], [-2.088, 9.582, 21.587], [-8.13, 15.508, 21.57], [-1.017, 2.094, 22.111], [-7.143, 8.078, 22.033], [-2.235, 6.94, 22.269], [-8.332, 12.798, 21.994], [-3.64, 4.39, 23.091], [-9.687, 10.31, 22.919], [1.414, 3.482, 23.001], [-4.59, 9.449, 22.898], [-10.632, 12.863, 23.65], [-4.624, 6.868, 23.819], [-0.993, 4.448, 23.885], [-7.047, 10.198, 23.812], [3.202, 4.61, 23.864], [-2.869, 10.665, 23.825], [-0.804, 6.7, 24.059], [-6.848, 12.486, 23.74], [-8.201, 14.405, 24.348], [-2.293, 8.599, 24.648], [1.402, 6.111, 24.468], [-4.754, 11.866, 24.535]]}, "structure_relaxed_in_r2scan": {"lattice_angstrom": [[4.013, 4.013, 0.0], [-12.04, 12.04, 0.0], [4.903, -5.76, 40.746]], "species": ["Pd", "Pd", "Pd", "Pd", "P", "P", "P", "Pd", "P", "Pd", "Pd", "Pd", "Pd", "Pd", "Pd", "Ge", "Pd", "Pd", "Pd", "Pd", "Pd", "Pd", "Ge", "Ge", "Pd", "Ge", "Ge", "Ge", "Ge", "Pd", "Ge", "Pd", "Ge", "Pd", "Ge", "Ge", "Ge", "Ge", "Ge", "Ge", "Ge", "Ge", "Ge", "Ge", "Ge", "Ge", "Ge", "Ge", "Ge", "Ge", "Ge", "Ge", "Ge", "Ge", "Ge", "Ge", "Ge", "Ge", "Ge", "Ge", "Ge", "Ge", "Ge", "Ge", "Ge", "Ge", "Ge", "Ge", "Ge", "Ge", "Ge", "Ge", "Ge", "Ge", "Ge", "Ge", "Ge", "Ge", "Ge", "Ge", "Ge", "Ge", "Ge", "Ge", "Ge", "Ge", "Ge", "Ge", "Ge", "Ge", "Ge", "Ge", "Ge", "Ge", "Ge", "Ge", "Ge", "Ge", "Ge", "Ge", "Ge", "Ge", "Ge", "Ge", "Ge", "Ge", "Ge", "Ge", "Ge", "Ge", "Ge", "Ge", "Ge", "Ge", "Ge", "Ge", "Ge", "Ge", "Pd", "Ge", "Pd", "Pd", "Pd", "Pd", "Ge", "Ge", "Ge", "Pd", "Ge", "Ge", "Pd", "Pd", "Ge", "Pd", "Ge", "Pd", "Pd", "Ge", "Pd", "Pd", "Pd", "Pd", "P", "Pd", "P", "P", "P", "Pd", "Pd", "Pd", "Pd", "Pd", "Pd", "P", "P", "P", "P", "Pd", "Pd", "Pd", "Pd", "Pd", "Pd", "Pd", "Pd", "Pd", "Pd", "Pd", "Pd", "Pd", "Pd", "Pd", "Pd", "P", "P", "P", "P", "Pd", "Pd", "Pd", "Pd", "Pd", "Pd", "Pd", "Pd", "P", "P", "P", "P", "Pd", "Pd", "Pd", "Pd", "Pd", "Pd", "Pd", "Pd", "Pd", "Pd", "Pd", "Pd", "Pd", "Pd", "Pd", "Pd", "P", "P", "P", "P", "Pd", "Pd", "Pd", "Pd"], "cartesian_positions_angstrom": [[-1.414, 5.523, -15.332], [-6.985, 11.878, -14.658], [0.882, 1.814, -15.013], [-5.004, 7.865, -15.08], [-2.659, 7.35, -14.761], [-8.908, 13.401, -14.598], [-0.879, 3.303, -14.745], [-2.823, 9.687, -14.783], [-6.479, 9.579, -14.698], [-8.761, 9.654, -14.636], [-3.153, 3.17, -14.633], [3.113, 3.657, -14.259], [-10.036, 11.715, -13.384], [0.563, 4.485, -13.453], [-4.967, 10.482, -13.137], [-6.048, 7.043, -12.804], [-7.825, 13.57, -12.522], [-4.833, 4.849, -13.0], [-3.595, 7.755, -12.657], [-2.059, 5.193, -12.655], [-1.476, 2.243, -12.468], [-7.714, 10.716, -11.937], [0.004, 6.691, -12.196], [-5.476, 12.831, -12.404], [1.37, 2.177, -12.08], [-8.211, 16.215, -11.956], [-9.492, 12.279, -10.929], [-0.234, 3.898, -11.089], [-3.976, 9.484, -10.979], [-7.546, 8.018, -11.128], [-3.69, 6.003, -10.948], [-6.204, 13.933, -10.172], [-6.189, 9.94, -10.005], [-1.354, 5.956, -10.052], [1.463, 6.16, -10.036], [-5.854, 5.897, -9.719], [-8.736, 14.545, -10.119], [-6.035, 12.033, -8.622], [-1.906, 7.766, -8.482], [-10.002, 11.694, -8.47], [-2.001, 4.118, -8.546], [2.065, 4.147, -8.609], [-6.05, 7.987, -8.426], [-4.084, 11.983, -7.09], [-7.979, 11.984, -7.113], [-3.952, 7.999, -7.105], [0.03, 3.954, -7.152], [0.01, 0.077, -7.112], [-3.963, 4.024, -7.039], [-8.027, 9.989, -5.672], [-8.037, 14.045, -5.716], [-4.021, 6.03, -5.649], [-4.008, 9.996, -5.669], [0.021, 2.025, -5.648], [0.03, 5.981, -5.696], [-2.007, 10.033, -4.257], [-6.02, 10.033, -4.257], [2.007, 6.02, -4.257], [-2.007, 6.02, -4.257], [-6.02, 14.047, -4.257], [2.007, 2.007, -4.257], [-6.02, 8.027, -2.838], [-6.02, 12.04, -2.838], [-2.007, 4.013, -2.838], [-2.007, 8.027, -2.838], [-10.033, 12.04, -2.838], [2.007, 4.013, -2.838], [0.0, 8.027, -1.419], [-4.013, 8.027, -1.419], [4.013, 4.013, -1.419], [0.0, 4.013, -1.419], [-4.013, 12.04, -1.419], [-8.027, 12.04, -1.419], [-4.013, 6.02, 0.0], [-4.013, 10.033, 0.0], [0.0, 2.007, 0.0], [0.0, 6.02, 0.0], [-8.027, 10.033, 0.0], [-8.027, 14.047, 0.0], [2.007, 6.02, 1.419], [-2.007, 6.02, 1.419], [-6.02, 14.047, 1.419], [2.007, 2.007, 1.419], [-2.007, 10.033, 1.419], [-6.02, 10.033, 1.419], [-2.007, 4.013, 2.838], [-2.007, 8.027, 2.838], [-10.033, 12.04, 2.838], [2.007, 4.013, 2.838], [-6.02, 8.027, 2.838], [-6.02, 12.04, 2.838], [4.013, 4.013, 4.257], [0.0, 4.013, 4.257], [-4.013, 12.04, 4.257], [-8.027, 12.04, 4.257], [0.0, 8.027, 4.257], [-4.013, 8.027, 4.257], [-0.039, 1.993, 5.661], [-0.071, 6.022, 5.643], [-8.056, 10.043, 5.668], [-7.997, 14.052, 5.683], [-3.991, 6.027, 5.684], [-4.049, 10.012, 5.716], [1.914, 5.94, 7.023], [2.0, 2.018, 7.032], [-5.988, 6.016, 7.096], [-2.008, 5.939, 7.174], [-6.107, 10.016, 7.148], [-6.01, 14.003, 7.164], [-10.025, 12.097, 8.482], [-1.814, 8.017, 8.498], [-1.846, 3.826, 8.53], [-6.37, 7.972, 8.572], [1.809, 3.973, 8.531], [-5.89, 11.992, 8.622], [-0.096, 0.67, 9.643], [-3.83, 4.013, 10.047], [-8.047, 12.306, 9.951], [-0.027, 3.268, 10.116], [-3.302, 8.849, 10.273], [-4.106, 11.39, 10.267], [-5.638, 8.697, 10.783], [1.356, 5.776, 10.764], [-3.616, 6.423, 10.943], [-7.667, 10.185, 11.214], [-1.123, 5.538, 11.27], [1.939, 3.295, 11.71], [-7.897, 14.04, 11.778], [-5.704, 12.889, 11.747], [-6.055, 6.598, 11.899], [-1.287, 8.308, 12.117], [-0.152, 0.854, 12.054], [-1.303, 3.0, 12.52], [-5.75, 10.654, 12.694], [-9.798, 12.697, 12.76], [-7.488, 8.199, 13.163], [0.314, 6.447, 13.246], [-2.936, 6.875, 13.269], [-8.538, 10.746, 13.743], [-2.042, 4.736, 14.149], [0.926, 2.542, 13.993], [-4.772, 8.297, 14.036], [-6.93, 14.408, 14.085], [-2.31, 9.799, 14.463], [1.062, 4.8, 14.655], [-4.51, 10.611, 14.638], [-0.438, 8.21, 14.509], [3.28, 3.918, 14.657], [-5.934, 12.45, 14.897], [-10.086, 12.245, 15.415], [-3.828, 6.171, 15.695], [-6.507, 9.739, 15.66], [-0.372, 3.779, 16.175], [-5.72, 7.525, 16.086], [0.155, 1.484, 16.174], [-1.732, 5.648, 16.543], [-7.878, 11.631, 15.966], [-1.543, 7.884, 16.549], [-7.758, 13.858, 16.36], [-3.904, 11.528, 16.749], [1.997, 5.326, 16.767], [-2.97, 3.895, 17.415], [-9.117, 10.157, 17.22], [-4.163, 8.818, 17.235], [1.872, 2.581, 17.308], [-5.558, 6.316, 18.051], [-11.538, 12.164, 18.023], [-0.351, 5.453, 18.387], [-6.513, 11.496, 17.92], [-0.462, 2.694, 18.976], [-6.467, 8.842, 18.886], [-2.898, 6.415, 18.729], [-8.939, 12.296, 19.008], [1.314, 6.672, 19.317], [-4.747, 12.663, 18.931], [-2.748, 8.666, 19.076], [-8.782, 14.573, 19.136], [1.938, 4.402, 19.645], [-4.129, 10.529, 19.628], [-0.605, 8.096, 19.73], [-6.638, 13.882, 19.682], [-4.349, 7.875, 20.585], [1.601, 1.802, 20.705], [-1.953, 4.36, 20.715], [-8.061, 10.181, 20.656], [-3.792, 5.734, 21.153], [-9.915, 11.577, 21.102], [0.266, 3.698, 21.106], [-5.796, 9.684, 21.044], [0.339, 5.952, 21.426], [-5.715, 11.839, 21.62], [-2.005, 9.597, 21.606], [-8.116, 15.52, 21.504], [-0.979, 2.057, 22.123], [-7.02, 8.053, 22.086], [-2.19, 6.919, 22.329], [-8.241, 12.792, 22.085], [-3.661, 4.341, 22.998], [-9.678, 10.308, 23.023], [1.42, 3.523, 23.068], [-4.498, 9.356, 22.971], [-10.593, 12.866, 23.732], [-4.532, 6.748, 24.027], [-1.055, 4.548, 23.876], [-6.973, 10.236, 23.864], [3.227, 4.65, 23.934], [-2.797, 10.639, 23.877], [-0.817, 6.784, 24.185], [-6.871, 12.525, 23.898], [-8.258, 14.455, 24.385], [-2.317, 8.549, 24.751], [1.428, 6.18, 24.42], [-4.674, 11.93, 24.448]]}}], "notes_on_the_results": {"notes": ["at hole barriers under 0.02 eV the Fermi level is inside r²SCAN's own valence band, whose holes may hold the barrier up", "in all of its cells the two crystals have mixed, so the interface isn't abrupt: the barrier there is that of the mixed layer found, and not of the contact's own crystal and face, and the interface energy includes the heat of that reaction, as far as this thin cell and short search let it go", "the search could add or remove atoms at the chemical potentials given, as if from a reservoir, and the interface energy includes what that gained; had the two crystals been their only source, with pure elements left over, the same cells would give 0.81 J/m², or less if those elements reacted in turn"]}, "run_times": ["structure search with the learned potential PET-MAD, 2 runs (117 to 213 atoms): 493 to 834 s each on 16 vCPUs (Intel Xeon).", "r²SCAN relaxation in our DFT code (117 atoms): 572 s on 16 vCPUs (AMD EPYC).", "r²SCAN single point in our DFT code (117 atoms): 518 s on 16 vCPUs (AMD EPYC).", "r²SCAN relaxation in our DFT code (213 atoms): 498 s on 60 vCPUs (AMD EPYC).", "r²SCAN single point in our DFT code (213 atoms): 359 s on 60 vCPUs (Intel Xeon)."]}